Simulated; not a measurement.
{"formula": "C36H38", "space_group": "P-1", "property": "refractive index and optical absorption", "method": {"name": "r²SCAN+rVV10 by independent particles, moved to HSE06's gap, without excitons, local fields, phonons or spin–orbit coupling", "program": "dft", "known_error": "In our tests on three crystals of molecules or rare-gas atoms the refractive index was 6 to 9% too high, partly because their relaxed cells are denser than the measured ones."}, "notes": ["Local fields, which are strong in a molecule or a molecular ion, would lower the index most along its bonds, and can halve the birefringence.", "The onsets rest on HSE06's gap, which is too narrow in such crystals, and leave out excitons, which lower a real edge and so take back much of that error, or reverse it. In our two tests, that gap lay 0.3 and 0.4 eV above the measured edge of absorption.", "Coordinates of k are in the reciprocal axes of the conventional cell.", "The remaining notes are on the crystal's structure and ground state.", "In a crystal of molecules, the gap in r²SCAN+rVV10 was typically 35 to 45% narrower than by G₀W₀ in our tests."], "structure": {"cell": {"a": 6.248, "b": 9.406, "c": 11.374, "alpha": 103.04, "beta": 93.41, "gamma": 106.09}, "sites": [["C", "2i", 0.0212, 0.4089, 0.2226], ["C", "2i", 0.041, 0.4683, 0.4434], ["C", "2i", 0.0545, 0.5307, 0.6713], ["C", "2i", 0.1786, 0.9962, 0.6403], ["C", "2i", 0.1981, 0.3439, 0.2256], ["C", "2i", 0.2045, 0.2258, 0.8087], ["C", "2i", 0.2178, 0.4036, 0.4452], ["C", "2i", 0.2336, 0.1706, 0.675], ["C", "2i", 0.2729, 0.2833, 0.1156], ["C", "2i", 0.2949, 0.3428, 0.3397], ["C", "2i", 0.3048, 0.0027, 0.8554], ["C", "2i", 0.3241, 0.2337, 0.0169], ["C", "2i", 0.3359, 0.9487, 0.7218], ["C", "2i", 0.3629, 0.1792, 0.8924], ["C", "2i", 0.3646, 0.8046, 0.2614], ["C", "2i", 0.3919, 0.749, 0.1273], ["C", "2i", 0.4196, 0.979, 0.2948], ["C", "2i", 0.4772, 0.2431, 0.6577], ["H", "2i", 0.0036, 0.9429, 0.6504], ["H", "2i", 0.0322, 0.1757, 0.8244], ["H", "2i", 0.0569, 0.5892, 0.8646], ["H", "2i", 0.1188, 0.2045, 0.6179], ["H", "2i", 0.1313, 0.9526, 0.8701], ["H", "2i", 0.1923, 0.483, 0.6792], ["H", "2i", 0.1981, 0.9557, 0.5444], ["H", "2i", 0.1918, 0.7521, 0.2751], ["H", "2i", 0.2408, 0.3504, 0.8352], ["H", "2i", 0.2999, 0.4006, 0.5306], ["H", "2i", 0.2951, 0.824, 0.6979], ["H", "2i", 0.2779, 0.7817, 0.0688], ["H", "2i", 0.3072, 0.0138, 0.2369], ["H", "2i", 0.3513, 0.6241, 0.1006], ["H", "2i", 0.3924, 0.0199, 0.3892], ["H", "2i", 0.4136, 0.9656, 0.9131], ["H", "2i", 0.4324, 0.2941, 0.3448], ["H", "2i", 0.5023, 0.2075, 0.5622], ["H", "2i", 0.4808, 0.632, 0.3181]], "relaxed_in": "r²SCAN+rVV10", "starting_structure": "a measured one from the Crystallography Open Database"}, "values": {"refractive_index_at_long_wavelengths": 1.81, "electronic_permittivity": 3.33, "refractive_index_at_589_nm": 1.9, "refractive_index_at_589_nm_by_polarisation": {"at 42° from b": 1.61, "at 40° from a": 1.78, "at 35° from c": 2.3}, "birefringence_at_long_wavelengths": 0.505, "birefringence_at_589_nm": 0.691, "abbe_number": 10, "onset_of_direct_absorption_at_1_per_μm_eV": 3.36, "onset_above_band_gap_eV": 0.01, "onset_of_direct_absorption_at_10_per_μm_eV": 3.37, "direct_absorption_at_589_nm_per_μm": 0, "efficiency_of_an_ideal_solar_cell_0.5_μm_thick_by_direct_absorption_percent": 1.4}, "ground_state": {"method": "r²SCAN+rVV10", "program": "dft", "energy_above_hull_meV_per_atom": 142, "magnetic_order": "none"}, "notes_on_the_results": {"notes": ["Every transition is moved up by 0.61 eV, which makes the least direct gap 3.36 eV, as in HSE06. That is also its band gap, to within 0.02 eV.", "The transition across r²SCAN+rVV10's least direct gap, at the zone-boundary point k = (0.5, −0.5, 0.5), is allowed: its Kane energy 2|p|²/m is 2.84 eV, as a mean over polarisations.", "Some polarisation reaches 1 per μm at 3.36 eV, but from 3.70 to 4.19 eV none does, and only at 4.97 eV do they all. The first polarisation lies at 37° from c and the last at 44° from b, 84° apart. In between, the strongest absorption falls back to 0.00 per μm, at 3.78 eV.", "Up to 10 eV, the mean ε₂, smoothed by 0.1 eV, has peaks of 7.5 at 3.5 eV, 1.2 at 4.9 eV, 1.5 at 5.7 eV and 2.2 at 7.5 eV.", "The mean indices, the absorption, its onsets and the efficiency are from n and k averaged over the three principal polarisations, whose permittivities are the eigenvalues of the complex tensor. The electronic permittivity is the mean of those eigenvalues in the static limit, and so needn't be the mean index squared.", "At photon energies where a polarisation has a negative ε₁ and an ε₂ under 0.05, it reflects light and hardly absorbs it, so its k counts as zero in the absorption, the onsets and the efficiency. That holds for a uniform film, and for these smeared lines, which have no far tails. Lines with tails could absorb much of that light, and so could a film of very fine grains, unless all three ε₁ are negative. Counting that k would raise the efficiency from 1.4 to 1.9%.", "The remaining notes are on the crystal's structure and ground state.", "Its volume ends 5% smaller than in the measured structure from which it began. The calculation leaves out thermal and zero-point expansion."]}, "run_times": {"this_property": ["HSE06 single point with band energies (74 atoms, 16 k-points, bands at 4 k-points): 46 s on 32 vCPUs (Intel Xeon).", "r²SCAN+rVV10 single point with independent-particle optics (74 atoms, 36 k-points, 18-point k-mesh for the optics, 253 bands, k·p interpolation between the k-points): 79 s on 16 vCPUs (Intel Xeon).", "r²SCAN+rVV10 single point with independent-particle optics (74 atoms, 36 k-points, 1 k-point for the optics, 99 empty bands): 50 s on 16 vCPUs (Intel Xeon).", "Together these used 59 vCPU-minutes."]}}